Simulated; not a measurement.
{"step": "Al(CH3)ClI* → AlClI* + CH3*", "face": "γ-TiAl(110)", "about": "Part of a network of reactions for the thermal atomic layer deposition of TiAl on itself. The slab was cut from the crystal at rev-vdW-DF2's lattice (a = 2.808, c = 4.064 Å), and is 8.4 Å thick, with its lowest 57% of atoms held and Al outermost. Its indices are those of the usual four-atom cell, whose a is √2 times that one. In rev-vdW-DF2 it had the lowest surface energy, by only 1 to 3%, of 8 endings of 5 low-index faces that aren't polar, each in its smallest cell, at chemical potentials midway between those of the film's equilibria with its two neighbouring solids. In rev-vdW-DF2's tests of this slab with Cl, CO and an adatom, a finer k-mesh than the energies' moved an energy of adsorption by up to 0.02 eV (1.3%), a wider cell (where the site was the same) by 0.02 eV (1.4%), and more held layers by 0.09 eV (6.0%), where the percentages are of those energies' mean size. The film is taken to be this form of the crystal, though it may grow in another, or be amorphous. The clean slab has no moment in rev-vdW-DF2, but r²SCAN+rVV10 has a magnetic state that is 5 meV an atom lower, which isn't used.", "method": "Plane-wave PAW DFT in our DFT code. rev-vdW-DF2 made the structures and vibrations, from starts that learned potentials proposed, and r²SCAN+rVV10, optB88-vdW and RPBE are single points on those structures. optB88-vdW is close kin to rev-vdW-DF2, so their agreement shows little, and RPBE has no dispersion, so it binds large fragments too weakly. A star marks what is adsorbed. Each fragment is alone in its cell on a clean face, where a film that grows is crowded and rough. Energies are electronic, with no zero-point energy unless they say so. The slab is Al48Ti36, with its lowest 48 atoms held, in a cell of 1.37 nm² by 25 Å, with a dipole correction. Its k-mesh is 2×2 shifted for structures and 3×3 for energies, which are extrapolated from a Gaussian smearing of 0.2 eV. Each energy had a search for lower electronic states. rev-vdW-DF2's also tested for a magnet, and the other methods have spin only where it found one. Wavenumbers are with the slab held still, so by the reduced mass the stretch of a bond to one of its atoms is too low, by up to about half where that atom is much the lighter. Reactants and products are each at their lowest found, and apart, from runs that aren't among those timed here. Free molecules and solids were relaxed in rev-vdW-DF2 too, in cells and meshes of their own, and each method has one cutoff for them and the slab. Atoms count as bonded within 1.22 times the sum of their covalent radii plus 0.1 Å, and hollows of different stacking aren't told apart.", "search": "The learned potential PET-MAD began 18 scans and 40 guesses with the bonds half made, and refined the lowest, which it also tried at 24 other places. Another learned potential climbed from 32 copies of the lowest tops. DFT tried 3 of the lowest paths, and a lower one may exist. Moves between sites and conformers are taken to be faster than the step. One calculator jumped between all these structures, which is the likely cause of any warning on its trajectory's energy.", "known_errors": ["Against 15 barriers of small molecules on Ru, Rh, Ir and NiAl, derived from measurements (three are those of functionals that match molecular beams, one of them RPBE), the mean absolute error was 0.41 eV (46% of the mean size) in rev-vdW-DF2, 0.50 (55%) in r²SCAN+rVV10, 0.35 (39%) in optB88-vdW and 0.16 (18%) in RPBE. On average rev-vdW-DF2 put the 7 from the gas 0.56 eV (77%) too low, the 5 splittings on the surface 0.29 eV (31%) too low and the 3 recombinations 0.28 eV (22%) too high. In rev-vdW-DF2, 29 differences between them of over 0.2 eV (0.87 on average) were 58% off, and 86% had the right sign. So rev-vdW-DF2 missed our pass mark (0.2 eV and 25%, with differences under 50% off and 85% right in sign). RPBE met it. Trends between faces are barely tested. No measured case had a halogen, a precursor or a large ligand, or was on Mo or a silicide.", "In all 26 whole reactions that were checked against tabulated enthalpies (of metal halides, carbonyls and RuO₄), all four methods put the way from the gaseous precursor to the film too far uphill, by a mean 1.6 to 1.9 eV a molecule (47% to 57% of the mean size). Their spread doesn't show this error, and how it's shared among the steps is unknown.", "A random 162 steps were searched again on PET-MAD alone, about three times as hard and from another seed. In rev-vdW-DF2 its top was over 0.1 eV lower (about 14% of a typical barrier) in 24, and that much higher in 11. Only 10 of the lower ones were converged saddles that lead to the products, and those were at most 0.5 eV lower.", "As a test of the program alone, VASP made r²SCAN+rVV10 single points on the same structures for 1099 steps of smaller fragments without spin. Its barriers differed from our DFT code's by a mean 0.004 eV (0.6% of their mean size), and by at most 0.03."], "outcome": "The top is a saddle that was converged on DFT's forces, with a negative curvature along its mode. DFT relaxations from its two sides gave the structures before and after it. Those could stop at 0.05 eV/Å, so either may be a shelf and no true minimum.", "top_above_the_reactants_eV": {"rev-vdW-DF2": 0.32, "r²SCAN+rVV10": 0.31, "optB88-vdW": 0.34, "RPBE": 0.35, "range": "0.04 eV, 12% of their mean size (0.03 eV without RPBE)"}, "top_above_the_free_molecule_eV": {"rev-vdW-DF2": -1.5, "r²SCAN+rVV10": -1.64, "optB88-vdW": -1.48, "RPBE": -0.64, "range": "1.00 eV, 76% of their mean size (0.16 eV without RPBE)", "signs": "agree"}, "reaction_energy_eV": {"rev-vdW-DF2": 0.26, "r²SCAN+rVV10": 0.29, "optB88-vdW": 0.26, "RPBE": 0.15, "range": "0.14 eV, 58% of their mean size (0.03 eV without RPBE)", "signs": "agree"}, "rates": {"about": "By transition-state theory, at kT/h over the highest in free energy of the top and the two sides, with no tunnelling, diffusion or count of equivalent paths. Where two fragments meet, a constant is per site, and is to be multiplied by both coverages. The adsorbate's atoms vibrate harmonically on a rigid slab, with imaginary modes and those under 50 cm⁻¹ raised to that, which understates the entropy of what is loosely bound.", "°C": [200, 300, 400], "forward": {"rev-vdW-DF2_zero_point_change_to_the_top_eV": -0.01, "rev-vdW-DF2_prefactor_over_the_top_at_300_°C_per_s": "1.3e+12", "log10_rate_constant_per_s": {"rev-vdW-DF2": [8.8, 9.4, 9.8], "r²SCAN+rVV10": [8.9, 9.5, 9.9], "optB88-vdW": [8.6, 9.2, 9.7], "RPBE": [8.5, 9.1, 9.6], "range": [0.4, 0.4, 0.3], "range_without_RPBE": [0.3, 0.3, 0.2]}}, "backward": {"rev-vdW-DF2_zero_point_change_to_the_top_eV": 0.01, "rev-vdW-DF2_prefactor_over_the_top_at_300_°C_per_s": "3.3e+11", "log10_rate_constant_per_s": {"rev-vdW-DF2": [10.8, 10.9, 11.0], "r²SCAN+rVV10": [11.3, 11.3, 11.3], "optB88-vdW": [10.6, 10.8, 10.9], "RPBE": [9.4, 9.7, 10.0], "range": [1.9, 1.6, 1.3], "range_without_RPBE": [0.7, 0.5, 0.4]}}, "from_the_gas": {"about": "Of an ideal gas that is trapped at every collision, and then either leaves or takes this step, on 15 sites a nm².", "collisions_per_site_and_s_at_10_Pa": [5600.0, 5100.0, 4700.0], "log10_chance_per_collision": {"rev-vdW-DF2": [0.0, 0.0, 0.0], "r²SCAN+rVV10": [0.0, 0.0, 0.0], "optB88-vdW": [0.0, 0.0, 0.0], "RPBE": [-0.1, -0.6, -1.1], "range": [0.1, 0.6, 1.1], "range_without_RPBE": [0.0, 0.0, 0.0]}}}, "in_rev-vdW-DF2": {"apart": {"Al(CH3)ClI*": "Al to 4 Al and 1 Ti; Cl to 1 Al; I to 1 Al", "AlClI*": "Al to 4 Al and 1 Ti; Cl to 1 Al; I to 1 Al", "CH3*": "C to 1 Al"}, "along_the_path": {"before": {"eV_against_the_top_on_the_structures_mesh": -0.09, "parting_Al1–C2_Å": 2.1, "bonded": "Al to 3 Al and 1 Ti; C to 1 Al; Cl to 1 Al; I to 1 Al"}, "top": {"eV_against_the_top_on_the_structures_mesh": 0.0, "parting_Al1–C2_Å": 2.63, "bonded": "Al to 4 Al and 1 Ti; C to 1 Al; Cl to 1 Al; I to 1 Al"}, "after": {"eV_against_the_top_on_the_structures_mesh": -0.04, "parting_Al1–C2_Å": 3.29, "bonded": "Al to 4 Al and 1 Ti; C to 1 Al; Cl to 1 Al; I to 1 Al"}}, "at_the_top": {"bonds_to_the_slab_Å": {"Al1–Ti(s)": [2.62], "Al1–Al(s)": [2.66, 2.8, 2.9, 3.02], "C2–Al(s)": [2.07], "Cl6–Al(s)": [2.57], "I7–Al(s)": [3.0]}, "own_bonds_Å": {"C2–H3": 1.1, "C2–H4": 1.1, "C2–H5": 1.1, "Al1–Cl6": 2.28, "Al1–I7": 2.65}, "bader_charge_e": -1.45, "bader_charges_e": {"Al1": 0.87, "C2": -0.76, "H3": -0.0, "H4": 0.02, "H5": -0.01, "Cl6": -0.85, "I7": -0.7}, "work_function_eV": {"clean": 4.29, "with_it": 4.56}, "d_band_centre_of_the_bonded_atoms_when_clean_eV": 1.13, "largest_move_of_a_slab_atom_Å": 0.32, "wavenumbers_cm-1": "83i 25 42 77 82 112 136 144 175 216 321 351 408 584 619 1187 1368 1394 2906 2959 3010", "structure_Å": "Al1 0.00 0.00 1.37; C2 -1.99 -1.43 2.34; H3 -2.30 -2.49 2.48; H4 -2.79 -0.78 2.71; H5 -1.13 -1.31 3.03; Cl6 -1.11 1.63 2.52; I7 1.86 -0.89 3.04; Ti(s) 0.12 0.11 -1.25; Al(s) 2.27 -1.28 0.09; Al(s) -2.03 -1.33 0.27; Al(s) 2.22 1.51 -0.02; Al(s) -1.92 1.58 0.08"}}, "notes": ["No barrier was sought between the gas and its adsorbed state."], "run_times": ["a search for a fragment's poses with the learned potential PET-MAD (91 atoms): 591 s on 16 vCPUs (Intel Xeon).", "a search for a step's saddles with the learned potential PET-MAD (91 atoms): 880 s on 16 vCPUs (AMD EPYC).", "rev-vdW-DF2 search for a saddle and its ends in our DFT code, with the learned potential PET-MAD choosing the steps, 2 runs (91 atoms): 395 to 769 s each on 16 vCPUs (AMD EPYC, Intel Xeon).", "rev-vdW-DF2 relaxation of a slab in our DFT code (84 atoms): 24 s on 16 vCPUs (AMD EPYC).", "rev-vdW-DF2 single point on a slab in our DFT code, with a search for lower electronic states, 3 runs (84 to 91 atoms): 22 to 1,405 s each on 16 vCPUs (AMD EPYC, Intel Xeon).", "r²SCAN+rVV10 single point on a slab in our DFT code, with a search for lower electronic states, 2 runs (84 to 91 atoms): 85 to 128 s each on 16 vCPUs (AMD EPYC).", "optB88-vdW single point on a slab in our DFT code, with a search for lower electronic states, 2 runs (84 to 91 atoms): 35 to 48 s each on 16 vCPUs (AMD EPYC).", "RPBE single point on a slab in our DFT code, with a search for lower electronic states, 2 runs (84 to 91 atoms): 26 to 60 s each on 16 vCPUs (AMD EPYC, Intel Xeon).", "searches for saddles and their ends with a learned potential, and not DFT (91 atoms): 13 s on one shared H100.", "rev-vdW-DF2 force constants of an adsorbate by finite differences in our DFT code, 2 runs (91 atoms): 228 to 376 s each on 16 vCPUs (AMD EPYC)."]}